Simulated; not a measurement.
{"formula": "Mg2InSbO6", "space_group": "R3", "property": "second-order optical susceptibility", "method": {"name": "r²SCAN perturbation theory to third order, for the electrons at low frequency with the ions held", "program": "The DFT code, with our own scripts for the figures over directions", "known_error": "In our tests on 17 crystals with gaps over 1.5 eV in r²SCAN, a main entry was typically 15% from the one measured with infrared light and at worst 3 times it, in NaNO₂, and small entries were far rougher."}, "notes": ["The response has local fields but no excitons, and keeps r²SCAN's own gap, which is about 3.1 eV on its k-mesh, though a mesh can miss the band edges.", "d is half of χ⁽²⁾, in Voigt's notation with x along a and z along c. Symmetry, and Kleinman's at low frequency, gives the entries that aren't listed, and all change sign in the inverted crystal.", "A powder's d is Kurtz and Perry's root mean square over orientations, which ignores phase matching. The largest d is a size, without its sign.", "The values leave out spin–orbit coupling.", "The remaining notes are on the crystal's structure and ground state.", "The gap in r²SCAN is typically 20 to 30% too narrow, by our tests."], "values": {"powder_d_pm_per_V": 2.1, "largest_d_with_pump_and_harmonic_polarised_alike_pm_per_V": 3.6, "light_polarised_for_that_d": "along c", "d_pm_per_V": {"d33": -3.6, "d22": 1.46, "d11": 1.06, "d31": -0.4}, "refractive_indices_for_light_polarised": {"across c": 1.928, "along c": 1.921}, "miller_ratio_pm_per_V": 0.106}, "structure": {"cell": {"a": 5.248, "c": 14.098}, "sites": [["Mg", "3a", 0, 0, 0], ["Mg", "3a", 0, 0, 0.4945], ["In", "3a", 0, 0, 0.2109], ["Sb", "3a", 0, 0, 0.7011], ["O", "9b", 0.0105, 0.7154, 0.6064], ["O", "9b", 0.0281, 0.345, 0.7673]], "relaxed_in": "r²SCAN", "starting_structure": "a calculated one, made by putting other elements into a structure from the Materials Project or the Crystallography Open Database and relaxing it with the learned potential PET-OMat"}, "ground_state": {"method": "r²SCAN", "program": "dft", "energy_above_hull_meV_per_atom": 0, "magnetic_order": "none"}, "notes_on_the_results": {"notes": ["Miller's ratio is the powder's d over the cube of the mean linear susceptibility. The run bounds its own numerical error at 0.01 pm/V in an entry of d."]}, "run_times": {"this_property": ["r²SCAN DFPT Raman tensors and χ⁽²⁾ with their ground state (10 atoms, 3×3×3 k-mesh, 5×5×5 k-mesh for the density and further k-points of its own for the field's response): 53 s on 16 vCPUs (AMD EPYC)."]}}